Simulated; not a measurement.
{"subject": "Diffusion of one Cu adatom on bare θ-TaN(0001), ending in Ta", "series": ["Adatoms on bare θ-TaN(0001), ending in Ta, in which the adatom changes", "Cu adatoms on bare faces of compounds and semiconductors, in which the substrate changes"], "substrate": "The cell has Ta₄₈N₃₆ and one adatom, in 10.15 × 10.15 Å at 120°, and is 24.1 Å high. The slab was cut from the bulk crystal, with 7 atomic layers, and Ta outermost on both sides. The lowest 3 are held at the bulk's places. Its lattice constants are r²SCAN+rVV10's. θ-TaN has the structure of WC, and isn't the usual hexagonal phase, ε. Barrier films are mostly cubic or amorphous. The clean slab was relaxed in each semilocal method, also from one random shake, which found nothing lower by over 0.02 eV.", "method": {"rev-vdW-DF2": "Plane-wave PAW in the DFT code, with a cutoff of 510 eV (the middle of a smooth one), 3 × 3 k-points centred on Γ, Gaussian smearing of 0.15 eV extrapolated to zero, and a dipole correction. Sites and saddles were run without spin, unless a test of each found a lower magnetic state. Each site and saddle is converged to 0.03 eV/Å on DFT's own forces, and each saddle's DFT curvature along its path is negative or nearly zero, unless a doubt says otherwise. Forces had an SCF tolerance of 1e-6 eV an atom, which is looser than the default. Each energy had the default, and the program's search for lower electronic states. In a magnetic slab that search keeps the order of the slab's moments.", "r²SCAN+rVV10": "Converged in the same way in the same cell, with a cutoff of 510 eV. Its points began at rev-vdW-DF2's, and it had no search of its own for other sites or paths.", "RPBE": "Converged in the same way in the same cell, with a cutoff of 510 eV. Its points began at rev-vdW-DF2's, and it had no search of its own for other sites or paths.", "search": "The learned potential PET-MAD-S v1.6.0 and then PET-OMat-S v1.0.0, corrected to this case's 15 rev-vdW-DF2 points, proposed the structures. From 6 unlike places it found 2 sites and traced 2 paths between sites. Exchange with the surface's atoms isn't covered. Every energy here is DFT's, but which sites a saddle joins, and the stability of each point in other directions, rest on that corrected potential.", "left_out": "The energies have no zero-point or thermal part, and no spin–orbit coupling. The cell is neutral, and the surface has no defects but those named."}, "known_errors": ["Against 87 measured barriers on flat faces, mostly of metals, r²SCAN+rVV10's median error is 26% (0.08 eV), more often too high than too low, which misses our mark of 20%. Between cases that share an adatom or a substrate and differ by over 0.1 eV, it has the right order in 169 of 186 pairs, with a mean error of 47% of the mean difference. The measurements have errors too, and those of different laboratories sometimes differ severalfold. Only 9 of them aren't on metals (Ge(001), Si(001), TiO2(110), graphene), and there the median error is 31% (0.09 eV), or 26% in PBEsol.", "Against 26 measured adsorption energies of metal atoms, nearly all on metals, r²SCAN+rVV10's median error is 26% (0.53 eV; always guessing the measured median gives 15%), and it binds too strongly in 21. That misses our mark of 10%.", "A harder search from other starts, begun on another potential, was made for 19 random cases of this sort (4 slower ones, on the less symmetric faces above all, had not ended, and may do worse). It changed 1 of 18 barriers by over 0.03 eV (+0.12 eV), and 3 more had a value in only one of the searches. Rearranged structures are only met by chance, and it met one over 0.1 eV below the usual search's lowest in 4 of those cases. In one its lowest site was 0.1 eV (3%) lower.", "Thicker or wider slabs of this sort weren't tried with an adatom."], "meanings": "An adsorption energy is from the clean slab and the free atom, and is negative where the atom binds. A barrier for hopping is the highest saddle on the lowest route that was found from the adatom's lowest site to a copy of it, less that site's energy. A structure counts as rearranged, and not as a site, if an atom of the slab has left its place, or if the adatom lies over 2 Å below where it would touch the slab from above (by covalent radii).", "doubts": ["Some of these results are doubtful; see the notes after them."], "energies_eV": {"barrier for hopping, in the easiest direction": {"rev-vdW-DF2": 0.174, "r²SCAN+rVV10": 0.181, "RPBE": 0.148}, "adsorption energy": {"rev-vdW-DF2": -3.752, "r²SCAN+rVV10": -4.173, "RPBE": -3.299}}, "agreement_between_methods": ["The barrier for hopping spans 0.033 eV among these 3 methods, or 20% of their mean size.", "The adsorption energy spans 0.874 eV among these 3 methods, or 23% of their mean size.", "They agree on the sign of each energy that more than one of them gives."], "rates_per_second": {"about": "At 25, 100, 250 and 400 °C, for crossing one copy of that saddle from the site that its barrier counts from, by transition-state theory with no tunnelling or recrossing. Every method takes rev-vdW-DF2's prefactors, which treat the adatom alone, on a held slab, as a quantum harmonic oscillator. The prefactors haven't been checked against measurements, and an error of 0.1 eV in a barrier changes a rate 49-fold at 25 °C and 5.6-fold at 400 °C.", "hopping, in the easiest direction": {"prefactor": "2.1e12, 2.0e12, 2.0e12, 2.0e12 (from vibrations of 2.7, 2.7 and 5.5 THz at the site, and 3.5 and 5.5 THz across the saddle)", "note": "The barrier is under 3 kT from 400 °C in rev-vdW-DF2 and RPBE. The motion is then no longer by separate hops, and the rate is only a scale.", "rev-vdW-DF2": "2.3e9, 9.2e9, 4.3e10, 1.0e11", "r²SCAN+rVV10": "1.8e9, 7.4e9, 3.7e10, 9.0e10", "RPBE": "6.5e9, 2.1e10, 7.7e10, 1.6e11", "fastest_over_slowest": "3.6, 2.8, 2.1, 1.8"}}, "routes_in_rev-vdW-DF2": {"barrier for hopping, in the easiest direction": "Routes of this height span the whole plane. On the corrected potential one of them has 2 moves, of 1.7 and 1.7 Å, and advances by (-2.5, 1.5) Å."}, "sites_and_saddles_in_rev-vdW-DF2": {"lowest site": {"nearest_neighbours_A": "3 Ta at 2.61", "height_over_the_clean_slab's_outermost_atom_A": 1.96, "most_displaced_atom_of_the_slab": "Ta, by 0.03 Å", "adatom's_Bader_charge_e": -0.38, "adatom's_Hirshfeld_moment_muB": 0.0, "change_in_the_work_function_eV": -0.37, "atoms_around_the_adatom_A": "Cu 0.00 0.00 0.00; Ta -0.86 -1.49 -1.96; Ta -0.86 1.49 -1.96; Ta 1.72 0.00 -1.96; N 0.00 0.00 -3.41; Ta -3.38 0.00 -1.95; Ta 1.69 -2.93 -1.95; Ta 1.69 2.93 -1.95"}, "saddle of the hop": {"energy_over_the_lowest_site_eV": 0.174, "nearest_neighbours_A": "1 Ta at 2.52, 1 Ta at 2.53", "height_over_the_clean_slab's_outermost_atom_A": 2.01, "most_displaced_atom_of_the_slab": "Ta, by 0.04 Å", "adatom's_Bader_charge_e": -0.35, "adatom's_Hirshfeld_moment_muB": 0.0, "change_in_the_work_function_eV": -0.38, "adatom's_rough_share_of_the_motion_along_the_path": 0.97, "atoms_around_the_adatom_A": "Cu 0.00 0.00 0.00; Ta -1.32 -0.72 -2.03; Ta 1.28 0.79 -2.03; Ta 1.24 -2.14 -1.98; Ta -1.29 2.24 -1.99; N -0.45 0.78 -3.47; N -0.45 -2.16 -3.48; N 2.10 -0.69 -3.48"}, "other site 1": {"energy_over_the_lowest_site_eV": 0.055, "nearest_neighbours_A": "3 Ta at 2.61", "height_over_the_clean_slab's_outermost_atom_A": 1.98, "most_displaced_atom_of_the_slab": "Ta, by 0.02 Å", "adatom's_Bader_charge_e": -0.4, "adatom's_Hirshfeld_moment_muB": 0.0, "change_in_the_work_function_eV": -0.34, "atoms_around_the_adatom_A": "Cu 0.00 0.00 0.00; Ta 0.86 1.48 -1.97; Ta -1.71 0.00 -1.97; Ta 0.86 -1.48 -1.97; N -0.85 1.47 -3.44; N 1.70 0.00 -3.44; N -0.85 -1.47 -3.44; Ta 3.39 0.00 -1.98; Ta -1.70 2.94 -1.98; Ta -1.70 -2.94 -1.98"}}, "clean_surface": {"work_function_eV": {"rev-vdW-DF2": 5.22, "r²SCAN+rVV10": 5.22, "RPBE": 4.92}, "top_layer's_d_band_centre_from_the_Fermi_level_eV": {"rev-vdW-DF2": {"Ta": 1.27}}, "largest_Hirshfeld_moment_of_an_atom_muB": {"rev-vdW-DF2": 0.0, "r²SCAN+rVV10": 0.32, "RPBE": 0.0}}, "free_atom": {"moment_muB": {"rev-vdW-DF2": 1.0, "r²SCAN+rVV10": 1.0, "RPBE": 1.0}}, "notes_on_the_results": {"doubts": ["For the clean slab, the program warned in r²SCAN+rVV10 that a lower magnetic order may exist.", "For the clean slab, the program warned in r²SCAN+rVV10 that it couldn't confirm the electronic state as the lowest.", "The clean slab is magnetic in r²SCAN+rVV10 (up to 0.32 μB on an atom), but not in rev-vdW-DF2 and RPBE. That magnetism may be an error of the functional, which its values then carry."]}, "run_times": ["r²SCAN+rVV10 relaxation of a clean slab (84 atoms): 3,736 s on 16 vCPUs (AMD EPYC).", "rev-vdW-DF2 relaxation of a clean slab, 2 runs (84 atoms): 76 to 416 s each on 16 vCPUs (AMD EPYC).", "search for sites and paths on the learned potential PET-MAD-S v1.6.0 (85 atoms): 127 s on 8 vCPUs (AMD EPYC).", "rev-vdW-DF2 single points that steer the search in the DFT code (85 atoms): 414 s on 16 vCPUs (AMD EPYC).", "search for sites and paths on the learned potential PET-OMat-S v1.0.0, corrected to the DFT points so far, 2 runs (85 atoms): 154 to 172 s each on 8 vCPUs (AMD EPYC).", "rev-vdW-DF2 points that settle a minimum, and its search for lower states, in the DFT code, 2 runs (85 atoms): 769 to 1,509 s each on 16 vCPUs (Intel Xeon).", "rev-vdW-DF2 points that settle a saddle, and its search for lower states, in the DFT code (85 atoms): 964 s on 16 vCPUs (AMD EPYC).", "rev-vdW-DF2 single point of a clean slab, with the search for lower states, in the DFT code (84 atoms): 363 s on 16 vCPUs (AMD EPYC).", "rev-vdW-DF2 states of a free atom in the DFT code (1 atoms): 20 s on 8 vCPUs (AMD EPYC).", "rev-vdW-DF2 single points for the adatom's vibrations in the DFT code, 2 runs (85 atoms): 247 to 659 s each on 16 vCPUs (AMD EPYC, Intel Xeon).", "r²SCAN+rVV10 single point of a clean slab, with the search for lower states, in the DFT code (84 atoms): 2,567 s on 16 vCPUs (AMD EPYC).", "r²SCAN+rVV10 states of a free atom in the DFT code (1 atoms): 30 s on 8 vCPUs (AMD EPYC).", "r²SCAN+rVV10 points that settle a minimum, and its search for lower states, in the DFT code, 2 runs (85 atoms): 3,408 to 5,050 s each on 16 vCPUs (AMD EPYC, Intel Xeon).", "r²SCAN+rVV10 points that settle a saddle, and its search for lower states, in the DFT code (85 atoms): 3,347 s on 16 vCPUs (Intel Xeon).", "RPBE relaxation of a clean slab, 2 runs (84 atoms): 134 to 441 s each on 16 vCPUs (AMD EPYC).", "RPBE single point of a clean slab, with the search for lower states, in the DFT code (84 atoms): 514 s on 16 vCPUs (AMD EPYC).", "RPBE states of a free atom in the DFT code (1 atoms): 12 s on 8 vCPUs (AMD EPYC).", "RPBE points that settle a minimum, and its search for lower states, in the DFT code, 2 runs (85 atoms): 719 to 811 s each on 16 vCPUs (AMD EPYC, Intel Xeon).", "RPBE points that settle a saddle, and its search for lower states, in the DFT code (85 atoms): 1,164 s on 16 vCPUs (AMD EPYC)."]}